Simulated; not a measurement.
{"material": "amorphous SiO₂/largely crystalline HfO₂ with an oxide layer of 75% Sm and 25% Rb", "family": "dipole layers between amorphous silica and largely crystalline hafnia", "design": {"dopant": "Rb", "codopant": "Sm", "share": 75}, "added_cations_1e14_per_cm2": {"Rb": 1.81, "Sm": 5.44}, "method": "Learned potentials made this structure. NEP89 quenched the two films, and PET-MAD relaxed them, and then, with every mass set to 25 u, melted the middle of the stack at 5000 K, held it at 3200 K for 4.5 ps, cooled it to 1400 K in 9 ps and then to 100 K, and relaxed it. r²SCAN in our DFT code at 500 eV (PAW, Γ point, dipole correction) then relaxed it for up to 12 steps, towards 0.12 eV/Å. Atoms tagged 0 stayed where the potentials put them, and those tagged 2 moved as one body. The undoped stacks' and crystalline oxides' values were calculated beforehand in our DFT code, with the same PAW files. A threshold shift is the vacuum step of a blank, which is the same stack with a layer of HfO₂, less this stack's. The learned potential is poor for open 4f shells, so it melted Y in place of Sm, and only the DFT relaxation tells the two apart. There Sm is trivalent, with its 4f electrons held in the core, so their levels are left out of the gap.", "check_against_measurements": "This method missed its check: for six elements, differences between mean shifts were 0.32 V off, where 0.25 was allowed and predicting no change gives 0.44. That supports a large change's direction, and not its size. The other quantities are unchecked. No measured shift was compared for Rb. No measured shift was compared for Sm.", "limits": "There is no silicon channel, gate metal or fixed charge, and the layer was put at the interface by hand. The potentials have no explicit long-range electrostatics. PET-MAD's energies favour large dipoles more than r²SCAN's do, so it probably exaggerates differences between layers. The slab's free faces can set its gap. The melt's height is fixed by an assumed volume for each oxide, which the added thickness mostly repeats.", "note": "This is one small glass. Its step scatters from glass to glass by 0.6 to 1.2 V, depending on the layer, so only the mean of many is a prediction. A state's shares are as our DFT code divides it among the atoms, and another division would give other shares.", "caution": "Some of these results are doubtful; see the notes after them.", "zero_of_the_shifts": "The blank only adds HfO₂ to HfO₂, which should shift nothing, yet its vacuum step lies 0.26 ± 0.05 V from that of the stack with no layer, for an unknown cause. So the zero of these shifts is unsure by about that much, and those from the blank were mostly more negative than the measured ones.", "threshold_shift_of_all_cells_V": {"mean": -0.799, "standard_error": 0.088, "cells": 126, "mean_from_the_stack_with_no_layer": -0.53}, "r2SCAN": {"vacuum_step_hafnia_less_silica_eV": 1.045, "slab_gap_eV": 3.397, "highest_filled_state_shares": {"O": 0.95, "Si": 0.0, "Hf": 0.05, "Sm": 0.0, "Rb": 0.0}, "lowest_empty_state_shares": {"O": 0.72, "Si": 0.22, "Hf": 0.01, "Sm": 0.03, "Rb": 0.02}, "threshold_shift_V": -3.044, "largest_force_left_eV_per_angstrom": 0.092, "dopants": {"Rb": {"effective_coordination_number": 6.41, "oxygen_bond_angstrom": 2.885, "share_of_its_oxygens_on_Si": 0.67, "share_of_its_oxygens_on_Hf": 0.4}, "Sm": {"effective_coordination_number": 5.39, "oxygen_bond_angstrom": 2.3, "share_of_its_oxygens_on_Si": 0.32, "share_of_its_oxygens_on_Hf": 0.71}}, "Si_O_Si_bridges": 42, "oxygens_on_one_Si": 12, "O_O_bonds": 0}, "HSE06_on_that_structure": {"vacuum_step_hafnia_less_silica_eV": 1.028, "slab_gap_eV": 4.325}, "structure_from_the_learned_potentials": {"cell_angstrom": [10.5, 10.5, 29.0], "elements": "O O O O Si O O Si O O O Si O O Si O O Si O O O O O O O O O O Si O Si O Si O O Si O Si O O O O Si O Si O O Si O O Si Si Si O O Si O O O O O Si Si O Si Si O Si Si Si O O O O O O O O O O O Hf Hf O Hf Hf O O O O O O O O O O O O O Hf O Hf O Hf O O O Hf O O O O Hf O O O O O Hf O Hf O Hf Hf Hf Hf Hf Hf Hf Hf O O O Hf Hf O O Hf O O O Hf O Hf Sm O Sm Rb O O O Sm O O O Sm O Rb O O Sm Sm", "tags": "101111010100111100110011010010011000100010010101010101110000000101001001112111112221212111222121222222121211122211112212112111112122122222221112111111111111111111", "positions_angstrom": [[9.043, 1.258, 10.715], [8.316, 8.392, 5.236], [5.352, 3.516, 10.904], [1.63, 2.1, 9.486], [1.993, 2.715, 10.948], [10.124, 6.078, 12.513], [6.318, 6.711, 5.057], [4.397, 2.069, 16.654], [1.421, 1.264, 5.311], [4.178, 10.178, 12.499], [6.534, 1.057, 5.736], [5.37, 5.598, 5.749], [3.135, 9.856, 9.605], [4.459, 5.319, 9.426], [9.565, 10.184, 10.521], [0.517, 2.819, 11.642], [9.181, 1.003, 5.377], [1.27, 0.757, 8.608], [5.158, 0.876, 10.369], [6.666, 8.157, 15.351], [0.269, 9.429, 5.512], [5.67, 9.144, 5.544], [7.466, 6.047, 12.241], [3.071, 7.353, 8.912], [2.613, 5.385, 7.352], [3.037, 1.8, 11.762], [7.86, 4.992, 7.913], [8.038, 2.604, 7.094], [4.26, 4.684, 10.934], [3.978, 0.631, 5.512], [2.709, 4.539, 5.968], [9.095, 5.925, 10.067], [3.563, 8.329, 10.102], [3.137, 3.019, 6.265], [5.168, 0.045, 7.809], [8.206, 8.943, 8.136], [0.496, 10.26, 9.684], [0.126, 0.5, 5.894], [1.202, 4.577, 5.375], [2.591, 0.856, 7.681], [6.927, 10.482, 20.005], [9.595, 8.329, 7.557], [6.825, 8.054, 5.818], [4.682, 5.538, 12.233], [2.78, 1.459, 6.18], [2.691, 4.181, 10.873], [8.992, 4.563, 5.574], [8.881, 5.555, 11.678], [10.44, 6.802, 5.583], [8.631, 3.829, 11.78], [10.389, 5.257, 6.056], [3.331, 8.914, 13.037], [3.793, 6.082, 8.192], [8.441, 9.251, 9.704], [9.526, 3.481, 9.414], [4.535, 1.151, 11.925], [3.939, 5.173, 5.08], [8.042, 10.459, 7.57], [7.034, 8.044, 7.447], [0.086, 0.824, 7.507], [4.993, 6.322, 7.149], [9.786, 8.22, 5.942], [7.77, 4.099, 6.564], [5.178, 8.694, 9.857], [9.235, 4.966, 8.783], [4.744, 10.205, 9.352], [6.305, 4.276, 5.905], [5.329, 0.082, 6.186], [9.575, 2.78, 10.878], [7.97, 1.132, 6.459], [10.423, 5.112, 7.691], [3.213, 7.96, 11.629], [2.963, 5.299, 18.651], [5.015, 3.546, 16.856], [5.747, 6.999, 23.889], [7.705, 8.211, 18.752], [4.704, 3.428, 20.234], [7.185, 10.149, 16.907], [4.434, 10.432, 20.297], [6.182, 5.106, 14.59], [8.51, 1.748, 22.126], [1.79, 8.745, 23.515], [4.376, 10.496, 22.416], [0.027, 4.405, 17.634], [9.623, 3.498, 22.416], [5.059, 5.248, 19.347], [5.788, 5.242, 21.933], [5.129, 8.951, 18.08], [1.747, 3.123, 19.185], [8.333, 6.22, 16.787], [8.189, 6.994, 23.941], [2.937, 10.496, 23.94], [3.26, 5.246, 22.128], [5.103, 6.179, 17.464], [0.496, 6.998, 23.887], [9.75, 3.56, 20.213], [5.747, 3.495, 23.891], [0.539, 8.744, 21.93], [2.937, 3.495, 23.943], [1.789, 5.245, 23.515], [8.188, 10.495, 23.939], [7.042, 8.744, 23.516], [9.963, 6.934, 20.342], [1.79, 1.743, 23.515], [1.855, 5.521, 16.055], [0.538, 5.246, 21.929], [9.839, 7.808, 15.328], [8.222, 8.296, 16.742], [4.908, 6.997, 20.26], [3.26, 1.747, 22.127], [8.512, 8.745, 22.126], [8.509, 5.247, 22.125], [2.107, 3.94, 17.394], [6.932, 4.765, 18.76], [9.695, 1.779, 18.175], [9.663, 0.07, 20.238], [8.188, 3.497, 23.943], [5.788, 1.738, 21.933], [10.399, 6.115, 16.406], [0.537, 1.737, 21.931], [5.304, 9.557, 16.082], [7.246, 2.088, 18.782], [7.04, 1.744, 23.517], [6.115, 8.644, 19.792], [0.438, 1.772, 19.795], [8.568, 3.557, 18.326], [5.616, 1.635, 19.829], [8.328, 0.254, 18.548], [4.374, 3.497, 22.419], [3.293, 10.019, 18.618], [2.937, 6.995, 23.941], [5.788, 8.743, 21.933], [4.447, 1.323, 18.141], [9.626, 10.496, 22.414], [7.04, 5.245, 23.517], [3.26, 8.746, 22.126], [0.497, 3.498, 23.885], [4.375, 6.998, 22.416], [5.747, 10.497, 23.889], [0.496, 10.496, 23.887], [2.516, 8.281, 19.125], [6.538, 4.984, 16.543], [7.969, 3.592, 16.48], [9.626, 6.996, 22.414], [3.053, 7.144, 17.322], [5.01, 0.978, 15.64], [0.712, 5.325, 19.771], [5.421, 2.864, 8.411], [4.313, 8.311, 14.197], [9.707, 9.505, 11.944], [9.663, 9.491, 17.608], [0.318, 8.724, 19.472], [1.849, 9.06, 13.583], [5.566, 1.852, 12.902], [0.639, 7.048, 17.877], [6.402, 3.798, 12.749], [3.258, 9.39, 16.63], [0.888, 0.361, 15.671], [1.54, 0.3, 19.016], [2.79, 2.354, 16.399], [0.003, 8.061, 13.229], [5.916, 6.935, 13.536]]}, "structure_after_r2SCAN": {"cell_angstrom": [10.5, 10.5, 29.0], "elements": "O O O O Si O O Si O O O Si O O Si O O Si O O O O O O O O O O Si O Si O Si O O Si O Si O O O O Si O Si O O Si O O Si Si Si O O Si O O O O O Si Si O Si Si O Si Si Si O O O O O O O O O O O Hf Hf O Hf Hf O O O O O O O O O O O O O Hf O Hf O Hf O O O Hf O O O O Hf O O O O O Hf O Hf O Hf Hf Hf Hf Hf Hf Hf Hf O O O Hf Hf O O Hf O O O Hf O Hf Sm O Sm Rb O O O Sm O O O Sm O Rb O O Sm Sm", "tags": "101111010100111100110011010010011000100010010101010101110000000101001001112111112221212111222121222222121211122211112212112111112122122222221112111111111111111111", "positions_angstrom": [[8.978, 1.245, 10.64], [8.316, 8.392, 5.236], [5.228, 3.43, 10.905], [1.62, 2.101, 9.463], [1.961, 2.687, 10.942], [10.214, 5.907, 12.437], [6.318, 6.711, 5.057], [4.201, 1.83, 16.513], [1.421, 1.264, 5.311], [4.127, 10.088, 12.391], [6.534, 1.057, 5.736], [5.37, 5.598, 5.749], [3.075, 9.843, 9.547], [4.441, 5.26, 9.388], [9.529, 10.179, 10.508], [0.477, 2.751, 11.607], [9.181, 1.003, 5.377], [1.27, 0.757, 8.608], [5.103, 0.849, 10.332], [6.484, 8.047, 15.279], [0.269, 9.429, 5.512], [5.67, 9.144, 5.544], [7.535, 6.028, 12.211], [3.038, 7.331, 8.892], [2.613, 5.385, 7.352], [2.999, 1.768, 11.752], [7.86, 4.992, 7.913], [8.038, 2.604, 7.094], [4.185, 4.638, 10.898], [3.978, 0.631, 5.512], [2.709, 4.539, 5.968], [9.105, 5.924, 10.05], [3.476, 8.32, 10.088], [3.137, 3.019, 6.265], [5.168, 0.045, 7.809], [8.206, 8.943, 8.136], [0.465, 10.264, 9.678], [0.126, 0.5, 5.894], [1.202, 4.577, 5.375], [2.591, 0.856, 7.681], [6.666, 10.201, 19.923], [9.595, 8.329, 7.557], [6.825, 8.054, 5.818], [4.6, 5.536, 12.142], [2.78, 1.459, 6.18], [2.614, 4.163, 10.834], [8.992, 4.563, 5.574], [8.916, 5.483, 11.647], [10.44, 6.802, 5.583], [8.612, 3.78, 11.715], [10.389, 5.257, 6.056], [3.2, 8.914, 12.997], [3.793, 6.082, 8.192], [8.41, 9.234, 9.697], [9.527, 3.467, 9.372], [4.487, 1.088, 11.897], [3.939, 5.173, 5.08], [8.042, 10.459, 7.57], [7.034, 8.044, 7.447], [0.086, 0.824, 7.507], [4.993, 6.322, 7.149], [9.786, 8.22, 5.942], [7.77, 4.099, 6.564], [5.1, 8.666, 9.854], [9.235, 4.966, 8.783], [4.695, 10.176, 9.332], [6.305, 4.276, 5.905], [5.329, 0.082, 6.186], [9.553, 2.742, 10.824], [7.97, 1.132, 6.459], [10.423, 5.112, 7.691], [3.043, 7.947, 11.584], [2.803, 4.964, 18.464], [4.852, 3.29, 16.679], [5.497, 6.692, 23.791], [7.508, 7.988, 18.68], [4.461, 3.132, 20.125], [6.944, 9.948, 16.867], [4.184, 10.157, 20.191], [6.021, 5.079, 14.518], [8.26, 1.441, 22.029], [1.54, 8.438, 23.417], [4.126, 10.189, 22.318], [-0.213, 4.119, 17.481], [9.373, 3.191, 22.318], [4.857, 4.949, 19.262], [5.538, 4.935, 21.835], [4.899, 8.675, 17.99], [1.512, 2.804, 18.993], [8.101, 6.007, 16.682], [7.939, 6.687, 23.844], [2.687, 10.188, 23.842], [3.01, 4.939, 22.03], [4.958, 5.932, 17.396], [0.246, 6.69, 23.789], [9.529, 3.257, 20.098], [5.497, 3.188, 23.793], [0.289, 8.437, 21.832], [2.687, 3.188, 23.845], [1.539, 4.938, 23.417], [7.938, 10.188, 23.842], [6.792, 8.437, 23.419], [9.673, 6.601, 20.254], [1.54, 1.436, 23.418], [1.594, 5.234, 15.872], [0.288, 4.939, 21.831], [9.64, 7.57, 15.256], [8.01, 8.074, 16.683], [4.672, 6.702, 20.15], [3.01, 1.44, 22.029], [8.262, 8.438, 22.028], [8.259, 4.94, 22.027], [1.872, 3.656, 17.228], [6.724, 4.472, 18.658], [9.465, 1.498, 18.07], [9.412, -0.179, 20.149], [7.938, 3.19, 23.845], [5.538, 1.43, 21.836], [10.164, 5.824, 16.297], [0.287, 1.43, 21.833], [5.108, 9.405, 16.04], [7.012, 1.822, 18.706], [6.79, 1.437, 23.42], [5.881, 8.357, 19.705], [0.204, 1.49, 19.696], [8.358, 3.266, 18.225], [5.373, 1.348, 19.732], [8.084, 0.005, 18.494], [4.124, 3.19, 22.322], [3.06, 9.751, 18.526], [2.687, 6.688, 23.843], [5.538, 8.436, 21.835], [4.261, 1.038, 17.977], [9.376, 10.189, 22.316], [6.79, 4.938, 23.42], [3.01, 8.438, 22.028], [0.247, 3.19, 23.787], [4.125, 6.69, 22.319], [5.497, 10.19, 23.791], [0.246, 10.189, 23.789], [2.315, 7.995, 19.0], [6.354, 4.755, 16.467], [7.784, 3.36, 16.355], [9.376, 6.689, 22.316], [2.885, 6.892, 17.127], [4.812, 0.777, 15.46], [0.585, 5.042, 19.666], [5.468, 2.84, 8.445], [4.109, 8.232, 14.148], [9.623, 9.513, 11.933], [9.427, 9.271, 17.48], [0.068, 8.428, 19.381], [1.727, 9.174, 13.502], [5.557, 1.711, 12.87], [0.422, 6.738, 17.76], [6.39, 3.71, 12.778], [3.041, 9.225, 16.535], [0.619, 0.182, 15.752], [1.314, 0.033, 18.906], [2.599, 2.108, 16.236], [-0.071, 7.964, 13.218], [5.86, 6.964, 13.412]]}, "notes_on_the_results": {"known_limit": "Where our DFT code holds a lanthanide's 4f shell in the core, it uses pslibrary's PAW files with an added f projector. That projector was set by agreement with VASP, so a repeat in VASP isn't wholly independent. "}, "run_times": ["melt and quench of 2 cells with the learned potential PET-MAD, 64 runs (162 atoms): 2,104 to 6,999 s each on 4 vCPUs (AMD EPYC, Intel Xeon).", "r²SCAN relaxation in our DFT code, 127 runs (162 atoms): 196 to 1,359 s each on 16 vCPUs (AMD EPYC, Intel Xeon).", "HSE06 single point in our DFT code, 4 runs (162 atoms): 490 to 1,117 s each on 16 vCPUs (AMD EPYC, Intel Xeon)."]}